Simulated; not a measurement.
{"formula": "BaSn2O3", "space_group": "C2/c", "property": "surface energy and band edges", "of": {"face": "(0 1 0)", "termination": "2 Sn, with 2 O at 0.37 Å beneath it as cut"}, "method": {"name": "r²SCAN on a slab, with HSE06 for the band edges that are marked so", "program": "dft", "known_error": "In our tests on ten faces, ionisation energies were on average 0.4 eV off in HSE06 and 0.8 in r²SCAN, and up to 1.1 and 1.7 too low (MgO), and seven faces' affinities 0.3 and 0.4 eV off on average, and up to 0.9 and 1.2; the surface energy is untested."}, "notes": ["The band edges are the crystal's own, and leave out the face's states in the gap.", "The cut breaks 8.6 Sn–O (2.10 Å) bonds per nm², for the two new faces together.", "The slab is bare and stoichiometric. A learned potential (PET-OMat) chose its cut and starting positions, from which r²SCAN relaxed it, with its middle held. A reconstruction may have been missed.", "The values leave out spin–orbit coupling.", "The remaining notes are on the crystal's structure and ground state.", "The gap in r²SCAN is typically 20 to 30% too narrow, by our tests."], "structure": {"cell": {"a": 5.69, "b": 10.822, "c": 8.15, "beta": 90.79}, "sites": [["Ba", "4e", 0, 0.0126, 0.25], ["Sn", "8f", 0.0063, 0.3238, 0.5065], ["O", "4e", 0, 0.6283, 0.25], ["O", "8f", 0.1341, 0.1419, 0.5191]], "relaxed_in": "r²SCAN", "starting_structure": "a calculated one from the Open Quantum Materials Database", "slab": {"atoms": 36, "thickness_A": 16.2, "surface_cell": {"a": 5.69, "b": 8.15, "gamma": 90.8}}}, "values": {"surface_energy_J_per_m2": 0.76, "ionisation_energy_eV": 3.81, "electron_affinity_eV": 2.44, "ionisation_energy_hse06_eV": 3.91, "electron_affinity_hse06_eV": 2.18, "gap_at_face_eV": 1.05, "empty_surface_states_below_conduction_bottom_eV": 0.32, "tensile_surface_stress_averaged_over_directions_N_per_m": 0.1, "outer_atoms_move_out_from_slab_middle_A": {"Sn": 0.21}}, "ground_state": {"method": "r²SCAN", "program": "dft", "energy_above_hull_meV_per_atom": 83, "magnetic_order": "none"}, "notes_on_the_results": {"notes": ["Another cut of this face gives 0.65 J/m².", "The remaining notes are on the crystal's structure and ground state.", "The crystal's relaxation began in space group P-1 with 12 atoms in the primitive cell, and ended within 0.03 Å of the higher symmetry of space group C2/c."]}, "run_times": {"this_property": ["The learned potential PET-OMat, first guess at the structure, which DFT may not use (12 atoms): 6 s on 4 vCPUs (AMD EPYC).", "The learned potential PET-OMat, screening and relaxations of candidate slabs, 3 runs (at most 128 atoms): from 64 s (1 face) to 5.0 min (12 faces) on 16 vCPUs (AMD EPYC), summing to 7.1 min.", "r²SCAN relaxation in a fixed cell, 8 runs (6 k-points, cell with vacuum): from 13 s (36 atoms, 4 steps) to 56 s (60 atoms, 5 steps) on 16 vCPUs, summing to 3.8 min.", "r²SCAN single point, 8 runs (cell with vacuum): from 7 s (24 atoms, 12 k-points) to 38 s (60 atoms, 8 k-points) on 16 vCPUs, summing to 2.4 min.", "r²SCAN single point, 7 runs: from 6 s (12 atoms, 60 k-points) to 16 s (36 atoms, 4 k-points, cell with vacuum) on 4 vCPUs (AMD EPYC), summing to 72 s.", "r²SCAN single point with band energies, 4 runs (cell with vacuum): from 26 s (36 atoms, 12 k-points, bands at 29 k-points) to 81 s (48 atoms, 12 k-points, bands at 20 k-points) on 16 vCPUs, summing to 4.2 min.", "r²SCAN single point with band energies, 2 runs (12 atoms, bands at 1 k-point): 6 s (32 k-points) and 10 s (75 k-points) on 4 vCPUs (AMD EPYC).", "HSE06 single point with band energies (12 atoms, 75 k-points, bands at 6 k-points): 23 s on 16 vCPUs (AMD EPYC).", "HSE06 single point, 4 runs (cell with vacuum): from 27 s (36 atoms, 4 k-points) to 75 s (24 atoms, 6 k-points) on 16 vCPUs, summing to 3.5 min.", "Together these used 5.8 vCPU-hours.", "These runs were for 4 cuts of its faces together."]}}